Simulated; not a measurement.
{"formula": "CuZnP2O7", "space_group": "P-1", "property": "orbital make-up of the electronic states", "method": {"name": "r²SCAN+U (U = 3 eV on Cu), with Löwdin's projections of the states", "program": "our DFT code", "known_error": "In our tests on eleven compounds of Cr to Ni, VASP's U, which acts on other orbitals than our DFT code's, gave the d states 1 to 9 points more of the valence edge, in one made the lowest empty state another band's, and moved the d states' centre up by up to 0.4 eV and the anion's p down by up to 0.6 in the five where those were compared, while another choice of orbitals often changes a share by 10 to 60% of itself."}, "notes": ["Our DFT code projects the states on free atoms' orbitals, made orthogonal by Löwdin's method, and our own script averages over energy, so counts and shares are approximate.", "A shell's centre is the mean energy of the middle 80% of its filled states, over all its element's atoms, and its marks are the means around their 10% and 90% points. Its count includes its share of the bonds, so a formally empty shell has one too.", "What a shell has below the lowest energy that is counted, as in the 2s bands of N, O and F, is left out, so its count can be short.", "In our tests against measurement (in arXiv:1505.05245 and arXiv:2007.11150), r²SCAN put the d states of Zn and Cd 1.6 to 3.2 eV too high.", "Energies are from the valence-band top, and states are counted down to −12 eV, or −17 for Zn 3d. A shell may have gaps between its marks, so its centre is a mean and needn't be a level. Weight in a distant band can pull a mark far out, and the centre too.", "The U lowers the filled states of the shell that it acts on and raises the empty ones, so these figures depend on its size.", "The shares of the highest filled and the lowest empty state are means over any states that are degenerate with them. Those within 0.3 eV can differ, since a flatter band nearby can outweigh that state.", "The rest of the states lies in shells that aren't named, such as most elements' outer s, or in no orbital, as between the atoms. Most metals' empty p shells aren't projected on, so their neighbours' counts and shares take in part of that weight.", "The remaining notes are on the crystal's structure and ground state.", "In our tests on ten oxides and oxychlorides of divalent Cu, the gap in r²SCAN with a U missed measured ones by 0.4 eV on average, and was from 1.0 too narrow to 0.4 too wide.", "r²SCAN+U can choose the wrong magnetic order, or give one to a crystal that really has none."], "caution": "The crystal's structure or ground state is in some doubt; see the notes after the results.", "values": {"filled_shells": {"Cu 3d": {"electrons_per_atom": 9.2, "centre_eV": -3.0, "lower_mark_eV": -5.4, "upper_mark_eV": -1.1}, "Zn 3d": {"electrons_per_atom": 10.0, "centre_eV": -4.11, "lower_mark_eV": -5.5, "upper_mark_eV": -2.2}, "P 3p": {"electrons_per_atom": 1.1, "centre_eV": -5.57, "lower_mark_eV": -9.2, "upper_mark_eV": -2.1}, "O 2p": {"electrons_per_atom": 5.1, "centre_eV": -3.22, "lower_mark_eV": -7.2, "upper_mark_eV": -0.6}}, "shares_within_0.3_eV_of_the_valence_band_top_percent": {"O 2p": 87, "Cu 3d": 8, "Zn 3d": 2, "the rest": 2}, "shares_within_0.3_eV_of_the_conduction_band_bottom_percent": {"Cu 3d": 72, "O 2p": 21, "P 3p": 1, "the rest": 6}, "shares_of_the_highest_filled_state_percent": {"O 2p": 89, "Cu 3d": 7, "Zn 3d": 2, "the rest": 2}, "shares_of_the_lowest_empty_state_percent": {"Cu 3d": 73, "O 2p": 19, "P 3p": 2, "the rest": 7}}, "structure": {"cell": {"a": 6.286, "b": 6.081, "c": 7.079, "alpha": 76.26, "beta": 69.54, "gamma": 80.81}, "sites": [["Cu", "2i", 0.0937, 0.1605, 0.2774], ["Zn", "2i", 0.2846, 0.4406, 0.6999], ["P", "2i", 0.2102, 0.6574, 0.2651], ["P", "2i", 0.3604, 0.9012, 0.8262], ["O", "2i", 0.0675, 0.4887, 0.2425], ["O", "2i", 0.0502, 0.8453, 0.3583], ["O", "2i", 0.215, 0.7662, 0.7652], ["O", "2i", 0.246, 0.1322, 0.8682], ["O", "2i", 0.3952, 0.1001, 0.3097], ["O", "2i", 0.3699, 0.5428, 0.3861], ["O", "2i", 0.3769, 0.7516, 0.0447]], "relaxed_in": "r²SCAN+U (U = 3 eV on Cu)", "starting_structure": "a calculated one from the Materials Project"}, "ground_state": {"method": "r²SCAN+U", "program": "our DFT code", "energy_above_hull_meV_per_atom": 10, "magnetic_order": "antiferromagnetic"}, "notes_on_the_results": {"notes": ["The remaining notes are on the crystal's structure and ground state.", "The crystal's relaxation moved far from the starting structure.", "The crystal lies 10 meV per atom above another structure of this formula, one from the Materials Project in space group P-1 too but with its atoms arranged differently.", "The electrons with a U may settle in several states, and this is the lowest that a search found in this cell."]}, "run_times": {"this_property": ["Our DFT code, r²SCAN+U single point with density of states (44 atoms, 48 k-points, 441-point k-mesh for the density of states, spin-polarised): 4.2 min on 16 vCPUs (AMD EPYC)."]}}